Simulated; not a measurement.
{"material": "Ir(001) on PtCoO₂(01−12) (delafossite structure)", "family": "metal films on metallic oxides", "design": {"metal": "Ir(001)", "substrate": "PtCoO2(01-12)"}, "interface": "Ir(001) on PtCoO₂(01−12) (delafossite structure)", "metal_structure": "fcc", "model": "A clean film on a clean face, at 0 K. It is strained to a common cell with at least six of its atoms to a layer, and never to a smaller one or a multiple of that, even where the two lattices match, so it usually meets the face at many different sites. The work of adhesion is the work to part them, or twice the metal's surface energy if that is less. The contact angle follows from it by the Young–Dupré equation.", "method": "r²SCAN+rVV10 with PAW at 450 eV, in the DFT code. The learned potential PET-MAD searched for the face's reconstruction and the film's placing, and DFT relaxed the lowest that it found, with the ceramic's lower half held and the film's outer layers rigid. There is no dipole correction. Each material's crystal and surface energy, and an insulator's band edges, were calculated once beforehand, and aren't among this design's timed runs.", "check_against_measurements": {"summary": "No measurement of wetting was found for these crystals, so the values are unchecked. On insulating oxides and halides, the same method's changes were 0.73 J/m² off, against 0.84 for predicting none.", "properties": {}}, "known_limit": "There is no Hubbard U, and no spin unless the metal is a magnet, so the oxide's metal ions at the cut face may be poorly described.", "work_of_adhesion_J_per_m2": 3.02, "work_to_part_J_per_m2": 3.02, "work_to_part_before_sides_relax_J_per_m2": 3.39, "work_to_part_by_PET_MAD_J_per_m2": 2.4, "given_back_as_sides_relax_J_per_m2": {"film": 0.13, "ceramic": 0.23}, "contact_angle_degrees": 99, "metal_surface_energy_J_per_m2": 3.55, "ceramic_surface_energy_mean_of_both_faces_J_per_m2": 1.89, "first_layer_above_highest_ceramic_atom_angstrom": 1.8, "first_layer_to_nearest_ceramic_atom": {"Ir–O": {"least_angstrom": 2.09, "mean_angstrom": 2.56, "film_atoms": 9, "film_atoms_near_the_least": 4, "near_means_within_angstrom": 0.35}, "Ir–Co": {"least_angstrom": 2.43, "mean_angstrom": 2.96, "film_atoms": 9, "film_atoms_near_the_least": 3, "near_means_within_angstrom": 0.35}, "Ir–Pt": {"least_angstrom": 2.67, "mean_angstrom": 3.15, "film_atoms": 9, "film_atoms_near_the_least": 6, "near_means_within_angstrom": 0.35}}, "in_the_top_angstrom_of_a_cell_of_the_bare_face": "1 O, 1 Co and 1 Pt", "area_angstrom2": 69.0, "film_principal_strains": [0.0675, -0.0224], "angle_as_laid_between_film_shortest_in_plane_bond_and_face_shortest_repeat_degrees": 47.5, "k_mesh": [3, 3, 1], "crystals": ["PtCoO₂ is indexed in R-3m, with a = 2.811 Å, c = 17.763 Å, as DFT relaxed it. It started from the Materials Project's entry mp-19210, which PET-MAD relaxed first."], "structure_relaxed_by_PET_MAD": {"cell_angstrom": [[5.623, 6.14, 0.0], [-5.623, 6.14, 0.0], [0.0, 0.0, 26.634]], "elements": ["O", "O", "O", "O", "Co", "Co", "Co", "Co", "Pt", "Pt", "Pt", "Pt", "O", "O", "O", "O", "O", "O", "O", "O", "Co", "Co", "Co", "Co", "Pt", "Pt", "Pt", "Pt", "O", "O", "O", "O", "O", "O", "O", "O", "Co", "Co", "Co", "Co", "Pt", "Pt", "Pt", "Pt", "O", "O", "O", "O", "O", "O", "O", "O", "Co", "Co", "Co", "Co", "Pt", "Pt", "Pt", "Pt", "O", "O", "O", "O", "Ir", "Ir", "Ir", "Ir", "Ir", "Ir", "Ir", "Ir", "Ir", "Ir", "Ir", "Ir", "Ir", "Ir", "Ir", "Ir", "Ir", "Ir", "Ir", "Ir", "Ir", "Ir", "Ir", "Ir", "Ir", "Ir", "Ir", "Ir", "Ir", "Ir", "Ir", "Ir", "Ir", "Ir", "Ir", "Ir"], "positions_angstrom": [[2.811, 3.188, 5.5], [-0.001, 3.188, 5.5], [-0.001, 9.327, 5.5], [-2.812, 3.188, 5.5], [-1.407, 10.397, 6.016], [1.405, 4.258, 6.016], [1.405, 10.397, 6.016], [-1.407, 4.258, 6.016], [-2.812, 7.451, 6.072], [-0.001, 1.312, 6.072], [-0.001, 7.451, 6.072], [2.811, 7.451, 6.072], [2.811, 5.479, 6.495], [-0.001, 5.479, 6.495], [-0.001, 11.619, 6.495], [-2.812, 5.479, 6.495], [-1.406, 9.992, 7.828], [1.406, 3.852, 7.828], [1.406, 9.992, 7.828], [-1.406, 3.852, 7.828], [2.811, 5.004, 8.325], [-0.0, 5.004, 8.325], [-0.0, 11.143, 8.325], [-2.811, 5.004, 8.325], [-1.405, 8.072, 8.358], [1.406, 1.933, 8.358], [1.406, 8.072, 8.358], [-1.405, 1.933, 8.358], [-1.406, 6.148, 8.867], [-4.217, 6.148, 8.867], [1.406, 6.148, 8.867], [4.217, 6.148, 8.867], [2.806, 4.505, 10.161], [0.001, 4.496, 10.164], [0.001, 10.651, 10.155], [-2.803, 4.505, 10.161], [4.214, 5.649, 10.689], [1.394, 5.64, 10.7], [-4.212, 5.649, 10.689], [-1.393, 5.64, 10.7], [-2.818, 8.712, 10.684], [0.001, 2.564, 10.708], [0.001, 8.713, 10.661], [2.82, 8.712, 10.684], [-2.798, 6.784, 11.218], [0.001, 0.645, 11.258], [0.001, 6.792, 11.223], [2.8, 6.784, 11.218], [4.198, 5.126, 12.497], [1.372, 5.127, 12.551], [-4.196, 5.126, 12.497], [-1.368, 5.127, 12.551], [-2.804, 6.258, 13.076], [0.001, 0.043, 13.111], [0.001, 6.318, 13.146], [2.807, 6.258, 13.076], [-1.415, 9.362, 12.99], [1.399, 3.182, 13.088], [1.416, 9.362, 12.991], [-1.398, 3.182, 13.088], [-1.445, 7.454, 13.588], [-4.21, 7.327, 13.624], [1.444, 7.453, 13.589], [4.211, 7.328, 13.622], [0.002, 18.535, 15.61], [1.89, 16.628, 15.46], [-1.802, 20.643, 15.44], [-1.884, 16.628, 15.463], [0.004, 14.798, 15.476], [-3.718, 18.645, 15.422], [1.807, 20.645, 15.439], [3.721, 18.643, 15.422], [0.004, 22.826, 15.244], [0.003, 20.698, 17.349], [1.924, 18.653, 17.336], [3.799, 16.59, 17.23], [-1.919, 18.652, 17.338], [0.004, 16.587, 17.372], [1.89, 14.536, 17.302], [-3.792, 16.59, 17.232], [-1.885, 14.534, 17.3], [0.003, 12.498, 17.297], [0.003, 18.651, 19.217], [1.877, 16.604, 19.217], [-1.871, 20.697, 19.217], [-1.871, 16.604, 19.217], [0.003, 14.558, 19.217], [-3.745, 18.651, 19.217], [1.877, 20.697, 19.217], [3.752, 18.651, 19.217], [0.003, 22.744, 19.217], [0.003, 20.697, 21.134], [1.877, 18.651, 21.134], [3.752, 16.604, 21.134], [-1.871, 18.651, 21.134], [0.003, 16.604, 21.134], [1.877, 14.558, 21.134], [-3.745, 16.604, 21.134], [-1.871, 14.558, 21.134], [0.003, 12.511, 21.134]]}, "structure_relaxed_by_DFT": {"cell_angstrom": [[5.623, 6.14, 0.0], [-5.623, 6.14, 0.0], [0.0, 0.0, 26.634]], "elements": ["O", "O", "O", "O", "Co", "Co", "Co", "Co", "Pt", "Pt", "Pt", "Pt", "O", "O", "O", "O", "O", "O", "O", "O", "Co", "Co", "Co", "Co", "Pt", "Pt", "Pt", "Pt", "O", "O", "O", "O", "O", "O", "O", "O", "Co", "Co", "Co", "Co", "Pt", "Pt", "Pt", "Pt", "O", "O", "O", "O", "O", "O", "O", "O", "Co", "Co", "Co", "Co", "Pt", "Pt", "Pt", "Pt", "O", "O", "O", "O", "Ir", "Ir", "Ir", "Ir", "Ir", "Ir", "Ir", "Ir", "Ir", "Ir", "Ir", "Ir", "Ir", "Ir", "Ir", "Ir", "Ir", "Ir", "Ir", "Ir", "Ir", "Ir", "Ir", "Ir", "Ir", "Ir", "Ir", "Ir", "Ir", "Ir", "Ir", "Ir", "Ir", "Ir", "Ir", "Ir"], "positions_angstrom": [[2.811, 3.188, 5.5], [-0.001, 3.188, 5.5], [-0.001, 9.327, 5.5], [-2.812, 3.188, 5.5], [-1.407, 10.397, 6.016], [1.405, 4.258, 6.016], [1.405, 10.397, 6.016], [-1.407, 4.258, 6.016], [-2.812, 7.451, 6.072], [-0.001, 1.312, 6.072], [-0.001, 7.451, 6.072], [2.811, 7.451, 6.072], [2.811, 5.479, 6.495], [-0.001, 5.479, 6.495], [-0.001, 11.619, 6.495], [-2.812, 5.479, 6.495], [-1.406, 9.992, 7.828], [1.406, 3.852, 7.828], [1.406, 9.992, 7.828], [-1.406, 3.852, 7.828], [2.811, 5.004, 8.325], [0.0, 5.004, 8.325], [0.0, 11.143, 8.325], [-2.811, 5.004, 8.325], [-1.405, 8.072, 8.358], [1.406, 1.933, 8.358], [1.406, 8.072, 8.358], [-1.405, 1.933, 8.358], [-1.406, 6.148, 8.867], [-4.217, 6.148, 8.867], [1.406, 6.148, 8.867], [4.217, 6.148, 8.867], [2.806, 4.496, 10.16], [0.0, 4.488, 10.164], [0.0, 10.642, 10.156], [-2.805, 4.496, 10.16], [4.213, 5.645, 10.688], [1.394, 5.634, 10.699], [-4.212, 5.645, 10.688], [-1.394, 5.634, 10.699], [-2.817, 8.705, 10.681], [0.0, 2.559, 10.707], [0.0, 8.707, 10.657], [2.818, 8.705, 10.681], [-2.799, 6.782, 11.209], [0.0, 0.644, 11.245], [0.0, 6.788, 11.208], [2.8, 6.782, 11.209], [4.199, 5.125, 12.482], [1.374, 5.114, 12.534], [-4.198, 5.125, 12.482], [-1.372, 5.114, 12.533], [-2.8, 6.242, 13.065], [0.001, 0.039, 13.1], [0.001, 6.298, 13.134], [2.801, 6.242, 13.065], [-1.409, 9.344, 12.941], [1.401, 3.167, 13.067], [1.41, 9.344, 12.941], [-1.4, 3.167, 13.067], [-1.44, 7.452, 13.565], [-4.204, 7.32, 13.616], [1.441, 7.452, 13.565], [4.205, 7.32, 13.618], [-0.001, 18.566, 15.562], [1.869, 16.648, 15.432], [-1.815, 20.692, 15.41], [-1.872, 16.649, 15.431], [-0.001, 14.779, 15.443], [-3.721, 18.653, 15.411], [1.812, 20.691, 15.41], [3.717, 18.652, 15.412], [-0.002, 22.837, 15.26], [-0.001, 20.688, 17.299], [1.92, 18.68, 17.278], [3.79, 16.599, 17.183], [-1.923, 18.679, 17.276], [-0.002, 16.601, 17.302], [1.88, 14.567, 17.261], [-3.793, 16.599, 17.182], [-1.883, 14.567, 17.261], [-0.001, 12.495, 17.242], [-0.001, 18.669, 19.148], [1.873, 16.622, 19.148], [-1.875, 20.716, 19.148], [-1.875, 16.622, 19.148], [-0.001, 14.576, 19.148], [-3.75, 18.669, 19.148], [1.873, 20.716, 19.148], [3.747, 18.669, 19.148], [-0.001, 22.762, 19.148], [-0.001, 20.716, 21.065], [1.873, 18.669, 21.065], [3.747, 16.622, 21.065], [-1.875, 18.669, 21.065], [-0.001, 16.622, 21.065], [1.873, 14.576, 21.065], [-3.75, 16.622, 21.065], [-1.875, 14.576, 21.065], [-0.001, 12.529, 21.065]]}, "run_times": ["search of a film's placings with PET-MAD (100 atoms): 65 s on 16 vCPUs (AMD EPYC).", "r²SCAN+rVV10 relaxation of a slab, 5 runs (36 to 100 atoms): 44 to 336 s each on 16 vCPUs (AMD EPYC, Intel Xeon)."]}